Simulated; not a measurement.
{"material": "amorphous SiO₂/largely crystalline HfO₂ with an oxide layer of 75% Ca and 25% In", "family": "dipole layers between amorphous silica and largely crystalline hafnia", "design": {"dopant": "In", "codopant": "Ca", "share": 75}, "added_cations_1e14_per_cm2": {"Ca": 5.44, "In": 1.81}, "method": "Learned potentials made this structure. NEP89 quenched the two films, and PET-MAD relaxed them, and then, with every mass set to 25 u, melted the middle of the stack at 5000 K, held it at 3200 K for 4.5 ps, cooled it to 1400 K in 9 ps and then to 100 K, and relaxed it. r²SCAN at 500 eV (PAW, Γ point, dipole correction) then relaxed it for up to 12 steps, towards 0.12 eV/Å. Atoms tagged 0 stayed where the potentials put them, and those tagged 2 moved as one body. The undoped stacks' and crystalline oxides' values were calculated beforehand in the DFT code, with the same PAW files. A threshold shift is the vacuum step of a blank, which is the same stack with a layer of HfO₂, less this stack's.", "check_against_measurements": "This method missed its check: for six elements, differences between mean shifts were 0.32 V off, where 0.25 was allowed and predicting no change gives 0.44. That supports a large change's direction, and not its size. The other quantities are unchecked. No measured shift was compared for Ca. No measured shift was compared for In.", "limits": "There is no silicon channel, gate metal or fixed charge, and the layer was put at the interface by hand. The potentials have no explicit long-range electrostatics. PET-MAD's energies favour large dipoles more than r²SCAN's do, so it probably exaggerates differences between layers. The slab's free faces can set its gap. The melt's height is fixed by an assumed volume for each oxide, which the added thickness mostly repeats.", "note": "This is one small glass. Its step scatters from glass to glass by 0.6 to 1.2 V, depending on the layer, so only the mean of many is a prediction. A state's shares are as the DFT code divides it among the atoms, and another division would give other shares.", "zero_of_the_shifts": "The blank only adds HfO₂ to HfO₂, which should shift nothing, yet its vacuum step lies 0.26 ± 0.05 V from that of the stack with no layer, for an unknown cause. So the zero of these shifts is unsure by about that much, and those from the blank were mostly more negative than the measured ones.", "threshold_shift_of_all_cells_V": {"mean": -0.703, "standard_error": 0.071, "cells": 127, "mean_from_the_stack_with_no_layer": -0.442}, "r2SCAN": {"vacuum_step_hafnia_less_silica_eV": -0.566, "slab_gap_eV": 3.903, "highest_filled_state_shares": {"O": 0.94, "Si": 0.0, "Hf": 0.05, "Ca": 0.01, "In": 0.0}, "lowest_empty_state_shares": {"O": 0.57, "Si": 0.07, "Hf": 0.04, "Ca": 0.05, "In": 0.26}, "threshold_shift_V": -1.437, "largest_force_left_eV_per_angstrom": 0.212, "dopants": {"Ca": {"effective_coordination_number": 5.35, "oxygen_bond_angstrom": 2.34, "share_of_its_oxygens_on_Si": 0.48, "share_of_its_oxygens_on_Hf": 0.64}, "In": {"effective_coordination_number": 4.91, "oxygen_bond_angstrom": 2.112, "share_of_its_oxygens_on_Si": 0.5, "share_of_its_oxygens_on_Hf": 0.6}}, "Si_O_Si_bridges": 42, "oxygens_on_one_Si": 12, "O_O_bonds": 0}, "structure_from_the_learned_potentials": {"cell_angstrom": [10.5, 10.5, 29.0], "elements": "O O Si O Si Si Si O O O O Si O O O O O O O Si O Si O Si O Si Si O O Si O Si O O O O O Si O O Si O Si Si O O Si O O O O Si Si O O O Si O Si O O O O O O O O Si O Si Si O Hf O O Hf O Hf O O Hf O Hf O O O O O Hf Hf O O Hf O O O O Hf O O Hf O O O O O O O Hf Hf O O O O Hf O Hf O Hf Hf O O Hf Hf Hf O O Hf O O Hf O Hf O O O O Hf O Hf O O O O Ca O O O O In Ca In Ca O Ca O Ca Ca O O O", "tags": "01110001101101101001010101101101101111000100010111111011000110001001110122111111122221211221121121211211112212212122222112221121222221112211212111111111111111111", "positions_angstrom": [[1.367, 3.552, 9.116], [1.046, 5.169, 10.903], [6.793, 5.02, 9.635], [9.524, 1.102, 13.368], [2.68, 0.043, 7.321], [1.785, 3.06, 7.62], [7.221, 2.867, 6.005], [6.359, 0.534, 13.935], [6.491, 10.472, 11.406], [1.906, 1.447, 7.553], [8.776, 1.027, 10.737], [4.018, 8.428, 12.436], [5.672, 4.278, 8.708], [9.533, 0.755, 15.977], [4.305, 10.037, 12.722], [3.459, 10.0, 8.667], [3.315, 3.278, 14.168], [0.466, 3.497, 6.695], [2.461, 7.602, 8.647], [10.008, 1.259, 11.805], [6.526, 1.433, 5.604], [0.47, 6.14, 12.025], [8.234, 2.994, 7.357], [7.83, 10.218, 10.535], [9.153, 5.465, 6.627], [5.665, 5.972, 12.134], [6.065, 1.316, 15.358], [6.089, 9.77, 6.838], [8.827, 8.987, 11.101], [5.536, 0.604, 12.557], [8.081, 5.749, 8.946], [0.009, 9.065, 10.948], [0.327, 2.571, 11.368], [5.876, 3.805, 6.218], [1.288, 0.685, 14.572], [0.595, 7.723, 11.646], [5.9, 6.059, 10.531], [1.402, 3.599, 10.723], [10.291, 7.312, 7.94], [7.688, 7.738, 7.415], [4.943, 3.433, 7.529], [9.96, 9.145, 14.405], [8.811, 6.591, 7.748], [9.366, 3.856, 6.475], [3.839, 0.305, 6.173], [3.68, 8.347, 10.829], [5.399, 0.698, 6.57], [2.811, 3.272, 11.442], [1.197, 5.7, 13.396], [7.078, 5.667, 12.896], [5.37, 7.491, 12.626], [0.727, 5.284, 14.918], [8.233, 4.703, 12.163], [5.242, 8.067, 8.628], [7.558, 4.144, 10.778], [9.959, 6.266, 15.154], [3.756, 8.474, 9.199], [8.5, 3.417, 5.085], [6.584, 8.789, 8.005], [4.931, 2.093, 12.328], [0.377, 3.709, 15.058], [1.533, 9.385, 7.025], [3.312, 3.668, 7.318], [7.314, 9.8, 9.054], [8.791, 3.548, 13.008], [0.505, 9.265, 9.417], [5.182, 1.82, 7.76], [10.224, 0.22, 14.605], [9.34, 5.958, 12.045], [3.892, 3.336, 12.656], [1.046, 8.33, 8.203], [0.474, 10.431, 11.67], [8.398, 9.73, 22.38], [4.9, 0.666, 23.907], [8.462, 6.923, 20.002], [1.255, 0.281, 18.554], [1.383, 6.98, 19.915], [4.85, 5.595, 18.624], [1.261, 9.504, 20.241], [4.953, 9.441, 20.216], [10.27, 2.969, 19.75], [10.145, 5.598, 22.099], [1.394, 4.479, 22.384], [3.148, 0.342, 22.096], [3.146, 5.589, 22.089], [6.562, 2.845, 15.214], [10.148, 0.347, 22.088], [5.039, 6.071, 16.3], [1.446, 5.564, 18.454], [6.648, 7.065, 23.481], [1.396, 0.664, 23.909], [10.294, 6.801, 17.925], [8.369, 0.184, 17.861], [1.393, 3.106, 23.858], [3.214, 4.267, 18.187], [1.883, 5.542, 16.051], [4.893, 3.108, 23.862], [6.307, 7.796, 16.592], [3.146, 3.064, 21.902], [3.186, 6.855, 18.135], [6.46, 2.902, 19.744], [8.395, 5.918, 23.915], [6.868, 9.141, 18.075], [1.43, 4.306, 20.214], [10.412, 4.179, 18.182], [2.141, 1.678, 17.382], [10.146, 8.321, 21.902], [6.647, 8.319, 21.898], [6.735, 8.108, 19.854], [10.148, 7.068, 23.486], [4.897, 5.916, 23.904], [4.877, 6.976, 20.057], [10.148, 3.071, 21.901], [6.265, 4.081, 18.128], [3.148, 7.063, 23.477], [3.147, 8.315, 21.893], [10.148, 1.814, 23.482], [6.649, 0.346, 22.09], [6.648, 1.812, 23.486], [3.131, 2.943, 19.759], [8.395, 3.831, 20.145], [8.398, 0.664, 23.908], [1.397, 9.729, 22.38], [3.147, 1.812, 23.486], [10.078, 8.083, 19.766], [4.818, 4.283, 20.291], [8.396, 8.36, 23.854], [3.171, 8.257, 19.755], [4.896, 8.357, 23.851], [8.399, 3.106, 23.856], [4.896, 4.475, 22.383], [6.648, 5.594, 22.092], [8.397, 4.481, 22.386], [1.529, 1.717, 19.971], [9.886, 1.346, 18.653], [8.441, 9.478, 20.19], [1.399, 8.358, 23.852], [4.898, 9.729, 22.38], [4.696, 1.835, 19.463], [10.212, 8.007, 16.25], [1.399, 5.917, 23.91], [7.259, 1.316, 18.992], [6.642, 3.067, 21.905], [10.084, 9.342, 17.965], [8.451, 7.669, 13.512], [4.701, 8.8, 16.065], [3.057, 8.015, 13.634], [1.586, 8.454, 16.027], [8.029, 7.889, 15.712], [1.914, 2.423, 15.529], [8.778, 2.783, 14.972], [3.242, 7.188, 15.887], [4.81, 3.821, 16.038], [6.586, 6.689, 18.249], [3.134, 9.99, 14.947], [4.502, 1.292, 15.812], [4.992, 0.141, 18.04], [8.428, 5.35, 18.393], [2.944, 9.666, 18.331], [4.634, 4.799, 12.532], [6.931, 0.536, 16.459]]}, "structure_after_r2SCAN": {"cell_angstrom": [10.5, 10.5, 29.0], "elements": "O O Si O Si Si Si O O O O Si O O O O O O O Si O Si O Si O Si Si O O Si O Si O O O O O Si O O Si O Si Si O O Si O O O O Si Si O O O Si O Si O O O O O O O O Si O Si Si O Hf O O Hf O Hf O O Hf O Hf O O O O O Hf Hf O O Hf O O O O Hf O O Hf O O O O O O O Hf Hf O O O O Hf O Hf O Hf Hf O O Hf Hf Hf O O Hf O O Hf O Hf O O O O Hf O Hf O O O O Ca O O O O In Ca In Ca O Ca O Ca Ca O O O", "tags": "01110001101101101001010101101101101111000100010111111011000110001001110122111111122221211221121121211211112212212122222112221121222221112211212111111111111111111", "positions_angstrom": [[1.367, 3.552, 9.116], [1.073, 5.251, 10.882], [6.778, 5.047, 9.643], [9.4, 1.162, 13.16], [2.68, 0.043, 7.321], [1.785, 3.06, 7.62], [7.221, 2.867, 6.005], [6.317, 0.667, 13.958], [6.529, 10.59, 11.415], [1.906, 1.447, 7.553], [8.774, 1.116, 10.529], [3.965, 8.562, 12.429], [5.672, 4.278, 8.708], [9.898, 0.469, 15.687], [4.315, 10.151, 12.684], [3.459, 10.0, 8.667], [3.292, 3.366, 14.058], [0.466, 3.497, 6.695], [2.461, 7.602, 8.647], [9.962, 1.357, 11.637], [6.526, 1.433, 5.604], [0.4, 6.21, 11.965], [8.234, 2.994, 7.357], [7.824, 10.296, 10.501], [9.153, 5.465, 6.627], [5.623, 6.078, 12.089], [6.137, 1.587, 15.324], [6.089, 9.77, 6.838], [8.811, 9.082, 11.092], [5.546, 0.709, 12.55], [8.081, 5.749, 8.946], [-0.016, 9.132, 10.934], [0.257, 2.71, 11.327], [5.876, 3.805, 6.218], [1.327, 0.921, 13.959], [0.57, 7.771, 11.563], [5.898, 6.139, 10.488], [1.389, 3.678, 10.707], [10.291, 7.312, 7.94], [7.688, 7.738, 7.415], [4.943, 3.433, 7.529], [10.044, 9.169, 13.905], [8.811, 6.591, 7.748], [9.366, 3.856, 6.475], [3.839, 0.305, 6.173], [3.66, 8.418, 10.818], [5.399, 0.698, 6.57], [2.797, 3.305, 11.383], [1.044, 5.805, 13.38], [7.028, 5.771, 12.857], [5.295, 7.578, 12.615], [0.427, 5.595, 14.894], [8.177, 4.756, 12.182], [5.242, 8.067, 8.628], [7.491, 4.167, 10.807], [9.72, 6.649, 15.026], [3.756, 8.474, 9.199], [8.5, 3.417, 5.085], [6.584, 8.789, 8.005], [4.953, 2.194, 12.26], [0.074, 4.016, 15.105], [1.533, 9.385, 7.025], [3.312, 3.668, 7.318], [7.314, 9.8, 9.054], [8.74, 3.66, 13.087], [0.505, 9.265, 9.417], [5.182, 1.82, 7.76], [10.362, 0.229, 14.161], [9.279, 5.993, 11.916], [3.902, 3.418, 12.56], [1.046, 8.33, 8.203], [0.458, 10.55, 11.529], [8.138, 10.157, 22.181], [4.64, 1.092, 23.708], [8.223, 7.337, 19.798], [1.016, 0.617, 18.162], [1.158, 7.349, 19.745], [4.595, 5.977, 18.367], [1.011, 9.916, 20.019], [4.693, 9.83, 20.054], [10.037, 3.368, 19.527], [9.885, 6.024, 21.9], [1.133, 4.905, 22.185], [2.888, 0.769, 21.896], [2.886, 6.016, 21.89], [6.491, 3.123, 14.977], [9.888, 0.774, 21.888], [4.804, 6.361, 16.133], [1.2, 5.964, 18.224], [6.388, 7.492, 23.282], [1.136, 1.091, 23.709], [10.085, 7.224, 17.705], [8.1, 0.452, 18.074], [1.133, 3.533, 23.659], [2.962, 4.617, 17.989], [1.602, 5.908, 15.978], [4.632, 3.534, 23.663], [6.123, 8.12, 16.38], [2.885, 3.49, 21.703], [2.936, 7.235, 17.941], [6.204, 3.346, 19.573], [8.135, 6.344, 23.715], [6.522, 9.502, 17.872], [1.158, 4.702, 20.028], [10.178, 4.565, 17.978], [1.958, 1.669, 16.745], [9.886, 8.747, 21.702], [6.386, 8.746, 21.698], [6.453, 8.434, 19.665], [9.887, 7.494, 23.287], [4.637, 6.343, 23.704], [4.636, 7.37, 19.82], [9.888, 3.498, 21.701], [6.009, 4.425, 17.903], [2.888, 7.489, 23.278], [2.887, 8.742, 21.694], [9.888, 2.241, 23.283], [6.388, 0.773, 21.891], [6.388, 2.239, 23.286], [2.89, 3.401, 19.621], [8.15, 4.229, 19.909], [8.138, 1.091, 23.709], [1.137, 10.156, 22.18], [2.887, 2.239, 23.287], [9.901, 8.434, 19.591], [4.594, 4.736, 20.088], [8.136, 8.786, 23.655], [2.914, 8.642, 19.566], [4.636, 8.784, 23.652], [8.139, 3.533, 23.657], [4.636, 4.901, 22.184], [6.388, 6.02, 21.893], [8.137, 4.908, 22.187], [1.331, 2.143, 19.48], [9.615, 1.768, 18.375], [8.161, 9.907, 19.964], [1.139, 8.784, 23.653], [4.638, 10.155, 22.18], [4.426, 2.277, 19.352], [10.005, 8.573, 16.047], [1.139, 6.343, 23.71], [6.882, 1.646, 18.962], [6.382, 3.494, 21.706], [9.859, 9.69, 17.892], [8.36, 7.78, 13.386], [4.524, 9.056, 15.862], [2.931, 8.19, 13.564], [1.417, 8.856, 15.911], [7.841, 8.359, 15.501], [1.606, 2.681, 15.065], [8.714, 2.654, 14.986], [3.013, 7.493, 15.662], [4.73, 4.038, 15.898], [6.368, 7.029, 18.048], [3.04, 10.45, 15.103], [4.658, 1.511, 15.934], [4.748, 0.539, 18.074], [8.225, 5.756, 18.142], [2.73, 10.039, 18.149], [4.587, 4.9, 12.442], [7.325, 1.076, 16.3]]}, "run_times": ["melt and quench of 2 cells with the learned potential PET-MAD, 64 runs (161 atoms): 2,178 to 7,550 s each on 4 vCPUs (AMD EPYC, Intel Xeon).", "r²SCAN relaxation, 127 runs (161 atoms): 115 to 838 s each on 16 vCPUs (AMD EPYC, Intel Xeon).", "HSE06 single point, 4 runs (161 atoms): 594 to 730 s each on 16 vCPUs (AMD EPYC)."]}